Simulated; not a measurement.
{"formula": "Tl3InAt4", "space_group": "I4/mmm", "property": "electric field gradients and quadrupole couplings", "method": {"name": "r²SCAN+rVV10", "program": "dft", "known_error": "In our tests on 74 crystals, 83 quadrupole couplings of various elements lay typically 10% from the measured ones, and within 25% four times in five, though small ones can be far off."}, "notes": ["The gradients are for atoms at rest. Vzz is the tensor's principal value of largest size. A coupling is the size of eQVzz/h, for the isotope's tabulated quadrupole moment Q (Stone, IAEA, INDC(NDS)-0833, 2021). A site's number counts its element's sites in the structure's order.", "Spin–orbit coupling is left out, which can move the gradients at and beside Tl, In and At. In our tests it moved some heavy elements' by next to nothing, and Bi's in Bi₂Se₃ by over half.", "The remaining notes are on the crystal's structure and ground state.", "Nearly all the compounds of At from which the hull is built are copies of like elements' compounds, so a missing competing phase is likelier than usual.", "Spin–orbit coupling, left out unless a result names it, is strong in At. In our r²SCAN tests it raised four astatides' formation energies by 0.2 eV per At atom, lowered KAtF₄'s by as much, and narrowed the astatides' gaps by up to 0.9 eV.", "The ground state's two gaps alone don't show whether spin–orbit coupling has inverted the bands.", "Without spin–orbit coupling, a narrow gap in r²SCAN+rVV10 of a compound of Sb, Te, Hg or Tl can be too wide as well as too narrow.", "With spin–orbit coupling a gap in r²SCAN+rVV10 is usually too narrow, unless the bands are inverted, so it needn't be nearer the real one than the gap without."], "structure": {"cell": {"a": 7.037, "c": 14.076}, "sites": [["Tl", "2a", 0, 0, 0], ["Tl", "4d", 0, 0.5, 0.25], ["In", "2b", 0, 0, 0.5], ["At", "4c", 0, 0.5, 0], ["At", "4e", 0, 0, 0.2514]], "relaxed_in": "r²SCAN+rVV10", "starting_structure": "a guess, made by putting other elements into another crystal's structure, with its cell estimated from like compounds, by learned potentials and a fit to DFT's volumes"}, "values": {"sites": {"Tl1": {"Vzz_1e21_V_per_m2": -0.185, "asymmetry": 0.0}, "Tl2": {"Vzz_1e21_V_per_m2": 0.038, "asymmetry": 0.0}, "In": {"Vzz_1e21_V_per_m2": 0.135, "asymmetry": 0.0, "Vzz_axis": "along c (towards a neighbouring At)", "isotope": "115In", "quadrupole_coupling_size_MHz": 2.51, "highest_NQR_line_MHz": 0.419}, "At1": {"Vzz_1e21_V_per_m2": 5.28, "asymmetry": 0.03}, "At2": {"Vzz_1e21_V_per_m2": 2.7, "asymmetry": 0.0}}}, "ground_state": {"method": "r²SCAN+rVV10", "program": "dft", "energy_above_hull_meV_per_atom": 25, "magnetic_order": "none"}, "notes_on_the_results": {"notes": ["By Löwdin's projections, In's p orbital along the axis of Vzz holds 0.35 electrons, and the two across it 0.35 each on average. These counts move charge from anions to cations, so they compare only between sites with like neighbours, and to about 0.03 electron. In our tests an imbalance of under 0.2 electron followed the gradient poorly.", "We haven't compared a gradient at Tl1, Tl2, At1 and At2 with measurement, so the known error doesn't cover it."]}, "run_times": {"this_property": ["r²SCAN+rVV10 single point with electric field gradients (8 atoms, 147 k-points): 71 s on 4 vCPUs (Intel Xeon).", "r²SCAN+rVV10 single point (8 atoms, 147 k-points): 33 s on 4 vCPUs (Intel Xeon).", "Together these used 6.9 vCPU-minutes."]}}